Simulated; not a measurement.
{"formula": "CoRhTiSe4", "space_group": "Cm", "property": "refractive index and optical absorption", "method": {"name": "r²SCAN by independent particles, moved to HSE06's gap, without excitons, local fields, phonons or spin–orbit coupling", "program": "dft", "known_error": "We have no test on magnets, and in our tests on 54 other crystals with direct gaps over 1.2 eV, it missed the refractive index measured below the gap by 3% on average."}, "notes": ["HSE06 can open a false gap in a magnetic chalcogenide, pnictide or intermetallic compound of V, Cr, Fe, Co or Ni that is really a metal, or make a real gap far too wide: in one of our tests three times the measured one.", "The onsets share the error of HSE06's gap. In our tests on 44 magnetic insulators of 3d metals, HSE06 missed the measured gap, mostly an edge of absorption, by 0.7 eV on average, and was usually too wide.", "The remaining notes are on the crystal's structure and ground state.", "r²SCAN's large moments can open a gap in a chalcogenide or pnictide of Fe, Co or Ni that is really a metal, as FeSe is, though a real gap may also be over twice as wide.", "r²SCAN can choose the wrong magnetic order, or give one to a crystal that really has none.", "r²SCAN puts the magnetic metals Cr, Fe and Co too low in energy beside many of their compounds, so this crystal's energy above the hull may be too high."], "caution": "Some of these results are doubtful; see the notes after them.", "values": {"refractive_index_at_long_wavelengths": 4.56, "electronic_permittivity": 20.8, "refractive_index_at_589_nm": 4.05, "refractive_index_at_589_nm_by_polarisation": {"perpendicular to the ab plane": 3.71, "along a": 4.13, "along b": 4.31}, "birefringence_at_long_wavelengths": 0.305, "birefringence_at_589_nm": 0.601, "abbe_number": null, "onset_of_direct_absorption_at_1_per_μm_eV": 0.79, "onset_above_band_gap_eV": 0.16, "onset_of_direct_absorption_at_10_per_μm_eV": 1.06, "direct_absorption_at_589_nm_per_μm": 50, "efficiency_of_an_ideal_solar_cell_0.5_μm_thick_by_direct_absorption_percent": 17.8}, "structure": {"cell": {"a": 13.303, "b": 3.647, "c": 6.089, "beta": 117.6}, "sites": [["Co", "2a", 0, 0, 0], ["Rh", "2a", 0.2838, 0, 0.2926], ["Ti", "2a", 0.7711, 0, 0.6916], ["Se", "2a", 0.1369, 0, 0.4398], ["Se", "2a", 0.3861, 0, 0.0287], ["Se", "2a", 0.667, 0, 0.9903], ["Se", "2a", 0.9167, 0, 0.5502]], "relaxed_in": "r²SCAN", "starting_structure": "a calculated one from the Open Quantum Materials Database"}, "ground_state": {"method": "r²SCAN", "program": "dft", "energy_above_hull_meV_per_atom": 12, "magnetic_order": "antiferromagnetic", "kind_of_order_is_decided_in_this_method": false}, "notes_on_the_results": {"notes": ["Every transition is moved up by 0.40 eV, which makes the least direct gap 0.77 eV, as in HSE06. The band gap in HSE06 is 0.62 eV, and without phonons nothing is absorbed between the two.", "The transition across r²SCAN's least direct gap is weak: its Kane energy 2|p|²/m is 0.17 eV, as a mean over polarisations. The first transition at that point whose mean Kane energy is 1 eV or more lies 1.34 eV higher.", "Some polarisation reaches 1 per μm at 0.77 eV, and at 0.88 eV all of them do, a spread of 0.12 eV. The first polarisation lies at 46° from a and the last at 28° from a, 75° apart.", "Up to 8 eV, the mean ε₂, smoothed, has a peak of 20 at 1.7 eV.", "Light of 589 nm lies above the direct gap, so the index there is the real part of a complex one, which we haven't tested and which can change fast with the wavelength. The mean index doesn't rise from 656 nm to 486, where it is 4.45 and 2.98, so it has no Abbe number.", "Sunlight (AM1.5G) offers 61.4 mA/cm² above the band gap of 0.62 eV, of which a film 500 nm thick on a mirror, with no reflection at its front, absorbs 55.1 by direct transitions. With only the radiative loss of a perfect absorber with that gap, a film's efficiency would be 17.8%. That is as uncertain as the absorption near the edge.", "The shift exceeds the gap that it corrects, so the strength of the absorption near the edge is uncertain. Where that absorption is strong, the index is uncertain too, even at long wavelengths. In a magnet one shift for all transitions is crude, and those within an ion's own shell, which colour many such crystals, are missing."]}, "run_times": {"this_property": ["HSE06 single point with band energies, 2 runs (14 atoms, 36 k-points, spin-polarised): 2.2 min (bands at 5 k-points) and 2.2 min (bands at 7 k-points) on 16 vCPUs (AMD EPYC).", "PBEsol+U single point, 2 runs (14 atoms, 15 k-points, spin-polarised): 13 to 17 s each on 4 vCPUs (AMD EPYC).", "PBEsol+U search for the lowest filling of the orbitals (14 atoms, 15 k-points, spin-polarised, light settings): 94 s on 4 vCPUs (AMD EPYC).", "HSE06 single point with band energies (14 atoms, 36 k-points, bands at 7 k-points, spin-polarised): 9.7 min on 16 vCPUs (AMD EPYC).", "r²SCAN single point with independent-particle optics, 2 runs (14 atoms, 240 k-points, spin-polarised): 2.0 min (1 k-point for the optics, 48 empty bands) and 30 min (82 empty bands) on 16 vCPUs (AMD EPYC).", "Together these used 12 vCPU-hours."]}}